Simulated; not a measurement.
{"formula": "Cu3PdO6", "space_group": "P2/m", "property": "magnetic ground state among collinear orders", "method": {"name": "r²SCAN", "program": "dft", "known_error": "On oxides and halides that come out as metals without a U in our tests, it told rightly whether a magnet has a net moment or is an antiferromagnet in 25 of 44, and gave moments to 32 of 38 that have no magnetic order. Its competing phases and elements may have used any of our builds. Put on one zero, their energies agreed within 0.13 meV per atom in nine of ten, but about one magnetic run in fifty ended in another state."}, "notes": ["The moments are spins alone, and a site's is that within a sphere whose radius is about 0.4 of its atom's shortest bond.", "A label such as Cu1 counts that element's sites, in the structure's order.", "r²SCAN binds monovalent Cu in oxides too weakly against divalent Cu and the metal, by about 0.1 eV for each Cu atom in our test against measurement. So it makes Cu₂O unstable against CuO and Cu, though the real one is stable.", "Without a U, r²SCAN can turn an insulating oxide or halide with moments into a metal.", "r²SCAN can give a metal moments that are too large, or that the real one lacks, and can choose the wrong order."], "caution": "Some of these results are doubtful; see the notes after them.", "structure": {"cell": {"a": 5.831, "b": 3.021, "c": 6.056, "beta": 109.15}, "sites": [["Cu", "1a", 0, 0, 0], ["Cu", "1e", 0.5, 0.5, 0], ["Cu", "1f", 0, 0.5, 0.5], ["Pd", "1g", 0.5, 0, 0.5], ["O", "2m", 0.1262, 0, 0.3334], ["O", "2m", 0.2887, 0, 0.965], ["O", "2n", 0.402, 0.5, 0.662]], "relaxed_in": "r²SCAN", "starting_structure": "a calculated one from the Alexandria database"}, "values": {"magnetic_order": "ferromagnetic", "kind_of_order_is_decided_in_this_method": false, "net_moment_μB_per_formula_unit": 2.42, "magnetisation_T": 0.28, "site_moments_μB": {"Cu1": -0.03, "Cu2": 0.76, "Cu3": 0.67, "O3": 0.16, "O2": 0.16, "O1": 0.17}, "spin_polarisation_at_fermi_level_percent": -39, "list_of_orders_from_another_structure_or_filling": [{"order": "spins opposed in all of the Cu–Cu pairs at 2.99 Å, half of the Cu–Pd pairs at 3.34 Å, none of the Cu–Cu pairs at 3.51 Å and all at 4.83 Å (0.3 μB on Pd)", "energy_meV_per_magnetic_atom": -39}, {"order": "spins opposed in all of the Cu–Cu pairs at 2.99 Å, half of the Cu–Pd pairs at 3.34 Å, all of the Cu–Cu pairs at 3.51 Å and none at 4.83 Å (0.4 μB on Pd)", "energy_meV_per_magnetic_atom": -38}, {"order": "spins opposed in none of the Cu–Cu pairs at 2.99 Å, half of the Cu–Pd pairs at 3.34 Å, all of the Cu–Cu pairs at 3.51 Å and all at 4.83 Å (0.9 μB on Cu and 0.5 μB on Pd)", "energy_meV_per_magnetic_atom": -19.9}, {"order": "parallel spins (0.9 μB on Cu and 0.1 μB on Pd)", "energy_meV_per_magnetic_atom": 0}]}, "ground_state": {"method": "r²SCAN", "program": "dft", "energy_above_hull_meV_per_atom": 53}, "notes_on_the_results": {"notes": ["By their coarse meshes of k-points, the list's energies can be several meV off.", "The polarisation is averaged over about 0.1 eV, and is negative since it favours the minority spin.", "In a separate calculation of its elastic constants at 0 K, a strain lowered the structure's energy, so it came out mechanically unstable. These values are for it undistorted.", "The crystal's relaxation moved far from the starting structure.", "The crystal's relaxation began in space group Cmmm with 10 atoms in the primitive cell, and didn't keep that symmetry.", "The magnetic order is undecided, since an order that lay near or below parallel spins in rougher runs has no final run on this structure. The values are for the lowest that has one.", "This is the lowest state found from 12 collinear starts. The list's distances and energies, per magnetic atom, are from rougher runs with fewer k-points, on the structure to which parallel spins first relaxed. With the two compared states relaxed and with the full k-points, the best other state (spins opposed in none of the Cu–Cu pairs at 2.99 Å, all at 3.51 Å and all at 4.83 Å) lies 13.2 meV per magnetic atom higher. The list leaves out further states, from −18.0 up. The atoms that count as magnetic here are 2/3 of the Cu.", "Parallel spins gain 202 meV per magnetic atom by a distortion that changes the crystal's symmetry, to which an opposed order led.", "Another order, which lay 39 meV per magnetic atom below parallel spins in the rougher runs, has no final run on this state's structure. So their lead may be smaller.", "The list is from before parallel spins gained 202 meV per magnetic atom, so its differences hold much of that gain, and aren't couplings of the spins."]}}